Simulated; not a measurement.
{"formula": "Na2CeS3", "space_group": "C2/m", "property": "refractive index and optical absorption", "method": {"name": "r²SCAN by independent particles, moved to HSE06's gap, without excitons, local fields, phonons or spin–orbit coupling", "program": "dft", "known_error": "In our tests on 54 crystals with direct gaps over 1.2 eV, it missed the refractive index measured below the gap by 3% on average, while Abbe numbers were about a quarter too high, and absorption near the edge was often only half the measured."}, "notes": ["r²SCAN misplaces the f levels of Ce, so the transitions from or to them are unreliable.", "The onsets share the error of HSE06's gap. In our three tests on gaps that end in an empty f level, HSE06 without spin–orbit coupling lay 0 to 1.1 eV above the measured optical gap.", "Coordinates of k are in the reciprocal axes of the conventional cell.", "The remaining notes are on the crystal's structure and ground state.", "r²SCAN leaves the 4f electron of trivalent Ce at the Fermi level, which can make an insulator a metal. A partly filled 4f shell has several states in r²SCAN, and a calculation can end in one that is up to 0.1 eV per atom above the lowest.", "The gap in r²SCAN is typically 20 to 30% too narrow, by our tests."], "caution": "Some of these results are doubtful; see the notes after them.", "values": {"refractive_index_at_long_wavelengths": 2.33, "electronic_permittivity": 5.45, "refractive_index_at_589_nm": 2.62, "refractive_index_at_589_nm_by_polarisation": {"perpendicular to the ab plane": 2.43, "along b": 2.7, "along a": 2.73}, "birefringence_at_long_wavelengths": 0.172, "birefringence_at_589_nm": 0.292, "abbe_number": null, "onset_of_direct_absorption_at_1_per_μm_eV": 2.57, "onset_above_band_gap_eV": 0.1, "onset_of_direct_absorption_at_10_per_μm_eV": 2.67, "direct_absorption_at_589_nm_per_μm": 0, "efficiency_of_an_ideal_solar_cell_0.5_μm_thick_by_direct_absorption_percent": 10.9}, "structure": {"cell": {"a": 7.043, "b": 12.189, "c": 6.96, "beta": 109.84}, "sites": [["Na", "2a", 0, 0, 0], ["Na", "2d", 0, 0.5, 0.5], ["Na", "4g", 0, 0.3399, 0], ["Ce", "4h", 0, 0.1673, 0.5], ["S", "4i", 0.2239, 0, 0.7322], ["S", "8j", 0.2454, 0.1772, 0.2699]], "relaxed_in": "r²SCAN", "starting_structure": "a calculated one, made by putting other elements into a structure from the Materials Project or the Crystallography Open Database and relaxing it with the learned potential PET-OMat"}, "ground_state": {"method": "r²SCAN", "program": "dft", "energy_above_hull_meV_per_atom": 0, "magnetic_order": "none"}, "notes_on_the_results": {"notes": ["Every transition is moved up by 0.98 eV, which makes the least direct gap 2.52 eV, as in HSE06. The band gap in HSE06 is 2.46 eV, and without phonons nothing is absorbed between the two.", "The transition across r²SCAN's least direct gap, at a point near k = (0.23, 0.39, −0.18), is forbidden or nearly so: its Kane energy 2|p|²/m is under 0.01 eV. No transition at that point up to 3.0 eV higher has a mean Kane energy of 1 eV.", "The polarisations' onsets lie close together: their spread, from where one reaches 1 per μm to where all do, is 0.04 eV.", "Up to 10 eV, the mean ε₂, smoothed by 0.1 eV, has peaks of 5.9 at 2.9 eV, 4.3 at 4.6 eV, 4.3 at 5.6 eV and 6.7 at 8.4 eV.", "The mean index rises by 0.5468 from 656 to 486 nm, for an Abbe number of 3.0, which doesn't count, since the crystal absorbs at or near those wavelengths.", "Sunlight (AM1.5G) offers 6.7 mA/cm² above the band gap of 2.46 eV, of which a film 500 nm thick on a mirror, with no reflection at its front, absorbs 5.5 by direct transitions. With only the radiative loss of a perfect absorber with that gap, a film's efficiency would be 10.9%.", "Spin–orbit coupling, which is left out, narrows the band gap by 0.08 eV, and may move the onsets by as much.", "The remaining notes are on the crystal's structure and ground state.", "Its Ce comes out tetravalent, with no moment, which is doubtful in a compound without N, O, F or Cl: in our tests Ce was trivalent in all 30 such compounds that had a gap and a measured structure, though most of their formulas ask for that. So the real crystal, if it exists, may have moments on Ce, and then a narrower gap or none, whatever the method's usual error."]}, "run_times": {"this_property": ["HSE06 single point with band energies (12 atoms, 36 k-points, bands at 5 k-points): 1.9 min on 16 vCPUs (Intel Xeon).", "r²SCAN single point with independent-particle optics (12 atoms, 4×4×4 k-mesh, 125 bands, k·p interpolation between the k-points): 84 s on 4 vCPUs (Intel Xeon).", "r²SCAN single point with independent-particle optics (12 atoms, 4×4×4 k-mesh, 1 k-point for the optics, 45 empty bands): 30 s on 4 vCPUs (Intel Xeon).", "Together these used 38 vCPU-minutes."]}}